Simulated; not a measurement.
{"formula": "CsPuCl5", "space_group": "Immm", "property": "magnetic ground state among collinear orders", "method": {"name": "r²SCAN+U (U = 1 eV on Pu)", "program": "dft", "known_error": "Our tests don't give its error for the magnetic order of a compound of Np or Pu, and it can choose the wrong order, or give one to a crystal that really has none."}, "notes": ["The moments are spins alone, and a site's is that within a sphere whose radius is about 0.4 of its atom's shortest bond.", "The values with spin–orbit coupling rest on a further run, with no atom moved and the spins started along c. All the others leave it out. A small change in an actinide's spin doesn't show that the coupling matters little.", "The moments on plutonium are the spins alone, without the orbital moment, which opposes the spin and is usually as large or larger. The real moments on plutonium, and their order, may be quite different, or they may vanish.", "With spin–orbit coupling a gap in r²SCAN+U is usually too narrow, so it needn't be nearer the real one than the gap without."], "caution": "Some of these results are doubtful; see the notes after them.", "values": {"magnetic_order": "ferromagnetic", "kind_of_order_is_decided_in_this_method": false, "net_moment_μB_per_formula_unit": 4.0, "magnetisation_T": 0.19, "site_moments_μB": {"Pu": 3.84}, "with_spin_orbit": {"sizes_of_spin_moments_μB": {"Pu": 3.67}, "net_spin_moment_μB_per_formula_unit": 3.87}, "without_it_on_the_same_k_points": {"sizes_of_spin_moments_μB": {"Pu": 3.84}, "net_spin_moment_μB_per_formula_unit": 4.0}, "list_of_orders": [{"order": "spins opposed in half of the Pu–Pu pairs at 5.48 Å and 1/4 at 7.45 Å", "energy_meV_per_magnetic_atom": 0.0}, {"order": "parallel spins", "energy_meV_per_magnetic_atom": 0}, {"order": "spins opposed in half of the Pu–Pu pairs at 5.48 Å and half at 7.45 Å", "energy_meV_per_magnetic_atom": 0.2}, {"order": "spins opposed in half of the Pu–Pu pairs at 5.48 Å and 3/4 at 7.45 Å", "energy_meV_per_magnetic_atom": 0.3}, {"order": "spins opposed in all of the Pu–Pu pairs at 5.48 Å and half at 7.45 Å", "energy_meV_per_magnetic_atom": 0.9}]}, "structure": {"cell": {"a": 5.483, "b": 7.64, "c": 11.568}, "sites": [["Cs", "2a", 0, 0, 0], ["Pu", "2c", 0.5, 0.5, 0], ["Cl", "2d", 0.5, 0, 0.5], ["Cl", "8l", 0, 0.247, 0.3513]], "relaxed_in": "r²SCAN+U (U = 1 eV on Pu)", "starting_structure": "a calculated one from the Alexandria database"}, "ground_state": {"method": "r²SCAN+U", "program": "dft", "energy_above_hull_meV_per_atom": 41}, "notes_on_the_results": {"notes": ["By their coarse meshes of k-points, the list's energies can be several meV off.", "The lowest orders that were compared lie within 1 meV per magnetic atom of each other, so in this method the crystal would order only below about 10 K, if at all, unless other pairs of spins couple more strongly.", "The crystal's relaxation moved far from the starting structure.", "The crystal's relaxation began in space group C2/c with 14 atoms in the primitive cell, and ended within 0.03 Å of the higher symmetry of space group Immm.", "The magnetic order is undecided, since the lowest states are too close to rank with confidence. One of them has opposed spins and no net moment, and the values are for another. The pairs that Cl bridges at over 140° are Pu–Cl–Pu at 5.48 Å (180°).", "This is the lowest state found from 13 collinear starts. The list's distances and energies, per Pu, are from rougher runs with fewer k-points, on the structure relaxed from parallel spins. With the two compared states relaxed and with the full k-points, the best other state (spins opposed in none of the pairs at 5.48 Å and all at 7.45 Å) lies 0.4 meV per Pu higher. In the rougher runs, an opposed order at +1.1 meV per Pu has a gap in r²SCAN+U that is 0.19 eV wider than parallel spins'. The list leaves out further states, from +0.4 up.", "The electrons with a U may settle in several states, and this is the lowest that a search found in this cell."]}}